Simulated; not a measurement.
{"property": "how strain changes a hop's barrier", "host": "zinc-blende BAs", "formula": "BAs", "defect": "Zr on a site of B paired with a vacancy of B", "symbol": "Zr_B–v_B", "method": "Plane-wave PAW DFT, in a supercell of 256 sites with one k-point away from Γ, Gaussian smearing of 0.01 eV and no symmetry, at 0 K and without vibrations, dispersion or spin–orbit coupling. The starts are the lowest form and the highest saddle of the lowest path for long-range travel that a search with elastic bands had found in r²SCAN, without strain and with an older build. That path keeps the vacancy within 4.7 Å of the guest. r²SCAN relaxed the atoms to 0.005 eV/Å without strain, and to 0.01 at each strain of the series. The saddle, to twice those forces, came from a minimum-mode search that tested its curvature and order once but not its ends, and was mostly followed by relaxations across that mode and our own Newton steps along it. HSE06 and PBEsol each moved the atoms again, without strain. Each method has its own lattice and elastic constants, and its cutoff's middle is 450 eV in r²SCAN, 390 eV in HSE06 and 390 eV in PBEsol. Each relaxed cell was searched for lower electronic states. A strained one starts from the unstrained structure and magnetic order, so another form may come lower under strain. Dipoles come from the stress less the perfect supercell's, averaged over the defect's own symmetry. Charged formation energies have Kumagai and Oba's correction, with r²SCAN's static permittivity and its slope in the strain. Their dipoles take the band edge's own slope, in place of the program's estimated offset. A barrier is a plain difference of energies.", "known_error": "This kind missed its check against measurements. The main methods missed five measured migration volumes, all small, by 93% of their mean size on average. Only one was in a host with a gap, germanium, where r²SCAN has the right sign but over twice the size. No saddle's anisotropy was checked. A migration volume can depend on the supercell's size, mostly in oxides and Ge. In r²SCAN a larger supercell changed 13 of 77 migration volumes by over 10% and 0.5 Å³, with a median of 19% among those. Ten of them were among the 32 in oxides, and two among the five in Ge.", "definitions": "Strain and stress are positive in tension. The conventional cell's a lies along x and its b in the plane of x and y, and tensors are listed as xx, yy, zz, yz, xz and xy. The elastic dipole is minus the formation energy's slope in the strain, with the atoms' chemical potentials fixed. The relaxation volume is that energy's slope in the pressure, where 1 Å³ is 6.24 meV/GPa. It's the crystal's change of volume at a fixed number of sites. An atom's listed neighbours are only its nearest, and may leave out bonds that are over about a tenth longer. So these volumes and the series leave out the new site that a vacancy's atom may take elsewhere, which its formation volume and enthalpy would include. A charged defect's values depend on where its electrons go, and have the Fermi level tied to the valence band's top unless they name the conduction band. Where a strain splits either edge, dipoles and slopes take its mean. The barrier is the saddle's energy over the lowest form's, which needn't lie beside it, and leaves out the defect's formation. The migration dipole is the saddle's less the mean over the lowest form's orientations, and a positive migration volume means that pressure raises the barrier. Under biaxial strain the crystal is a film on the named plane with a free face, and under uniaxial stress a bar along the named direction with free sides, both by linear elasticity. Slopes are for the printed orientation under each equivalent plane or direction. The series takes at each sign the one that lowers the energy most, as if the defect could turn, and does so for the form and the saddle separately, so it gives the easiest copy of this hop, which needn't be enough for long-range travel. The barrier's slopes hold only while a strain splits the lowest form's orientations by less than kT.", "notes": ["Another saddle on the path lay within 0.15 eV of this one, and could become the highest under strain.", "Another form lay within 0.15 eV of the lowest, and could fall below it under strain.", "This charge needn't be the stable one at a given Fermi level.", "The series has no value for the saddle at a biaxial strain of +2%, since its run didn't finish."], "host_crystal": {"space_group": "F-43m", "a_b_c_Å": {"r²SCAN": [4.785, 4.785, 4.785], "HSE06": [4.771, 4.771, 4.771], "PBEsol": [4.768, 4.768, 4.768]}, "volume_per_atom_Å3": {"r²SCAN": 13.69, "HSE06": 13.58, "PBEsol": 13.55}, "bulk_modulus_GPa": {"r²SCAN": 140, "HSE06": 146, "PBEsol": 140}, "elastic_constants_in_r²SCAN_GPa": {"C11": 289, "C12": 66, "C44": 157}, "band_gap_eV": {"r²SCAN": 1.38, "HSE06": 1.82, "PBEsol": 1.08}, "gap_under_pressure_meV_per_GPa": {"r²SCAN": -7.0, "HSE06": -6.7, "PBEsol": -7.1}}, "lowest_form": {"charge": -2, "net_spin_μB": 0, "structure_in_r²SCAN": {"point_group_within_0.04_Å": "m", "in_words": "One Zr lies between the sites, with 3 As at 2.42 to 2.50 Å, 2 B at 2.65 Å, 2 As at 2.79 Å and 2 As at 3.05 to 3.17 Å. A site of B, which in the perfect crystal has 4 neighbours at a mean 2.07 Å, is empty, with 1 As at 1.84 Å, 2 As at 2.42 Å and 1 As at 2.71 Å from its middle. A site of B, which in the perfect crystal has 4 neighbours at a mean 2.07 Å, is empty, with 4 As at 2.01 to 2.05 Å from its middle. The host's other largest moves are As by 0.64 Å, As by 0.36 Å and As by 0.36 Å.", "nearest_atoms_Å": ["Zr -0.23 -0.23 -0.39", "As -2.13 -2.13 1.28", "As 2.47 2.47 1.36", "As 0.45 0.45 1.83", "As 0.09 2.48 -0.96", "As 2.48 0.09 -0.96", "As -2.56 0.27 -1.15", "As 0.27 -2.56 -1.15", "B -1.17 1.38 -2.27", "B 1.38 -1.17 -2.27", "As 0.10 0.10 -3.41"]}, "Bader_charges_and_volumes_in_r²SCAN": "Zr +1.66 e and 13.4 Å³; the perfect host's As -0.21 e and 18.7 Å³; the perfect host's B +0.21 e and 8.7 Å³", "elastic_dipole_eV": {"r²SCAN": [14.7, 14.7, 17.0, 7.8, 7.8, -9.6], "HSE06": [14.6, 14.6, 16.4, 8.0, 8.0, -9.6], "PBEsol": [12.7, 12.7, 12.7, 7.7, 7.7, -9.0]}, "relaxation_volume_Å3": {"r²SCAN": 17.6, "HSE06": 16.7, "PBEsol": 14.5}, "relaxation_volume_with_the_Fermi_level_at_the_conduction_band_Å3": {"r²SCAN": 19.9, "HSE06": 18.9, "PBEsol": 16.7}}, "saddle": {"charge": -2, "net_spin_μB": 0, "structure_in_r²SCAN": {"point_group_within_0.04_Å": "1", "in_words": "One Zr lies between the sites, with 1 B at 2.29 Å, 1 B at 2.48 Å, 2 As at 2.52 to 2.54 Å and 4 As at 2.75 to 3.00 Å. One As lies between the sites, with 1 B at 2.13 Å, 2 As at 2.52 to 2.55 Å and 1 Zr at 2.52 Å. One B lies between the sites, with 1 B at 1.86 Å, 2 As at 2.10 to 2.13 Å and 1 Zr at 2.29 Å. A site of B, which in the perfect crystal has 4 neighbours at a mean 2.07 Å, is empty, with 2 As at 2.04 Å and 1 As at 2.31 Å from its middle. A site of As, which in the perfect crystal has 4 neighbours at a mean 2.07 Å, is empty, with 1 B at 2.04 Å from its middle. A site of B, which in the perfect crystal has 4 neighbours at a mean 2.07 Å, is empty, with 3 As at 2.11 to 2.26 Å from its middle. In all, the count of empty sites is 4, and that of guests and atoms off their own sites 3. The host's other largest moves are B by 0.42 Å.", "nearest_atoms_Å": ["As 0.19 1.30 -0.04", "Zr 0.13 -1.15 -0.63", "B -0.24 -0.18 1.42", "B 1.22 -1.32 1.59", "As 2.53 -0.33 -2.24", "As -2.04 -2.66 0.15", "As -2.04 -0.25 -2.25", "As -2.01 -0.44 2.52", "As 0.38 2.04 2.52", "As -2.17 2.19 -0.06", "As 0.16 2.24 -2.41", "As 0.30 -2.84 -2.51", "As 2.58 -2.62 0.14"]}, "Bader_charges_and_volumes_in_r²SCAN": "Zr +1.60 e and 13.9 Å³; As -0.08 e and 16.9 Å³; B -0.15 e and 9.8 Å³", "elastic_dipole_eV": {"r²SCAN": [0.6, 19.3, 24.8, -8.5, 10.1, 1.2], "HSE06": [0.4, 18.9, 24.2, -8.8, 10.6, 1.0], "PBEsol": [-1.9, 16.2, 21.2, -8.2, 9.5, 2.2]}, "relaxation_volume_Å3": {"r²SCAN": 17.0, "HSE06": 16.0, "PBEsol": 13.5}, "relaxation_volume_with_the_Fermi_level_at_the_conduction_band_Å3": {"r²SCAN": 19.2, "HSE06": 18.1, "PBEsol": 15.8}}, "hop": {"largest_moves_between_its_ends": "B by (0.5, -1.5, -0.1) Å, As by (-0.8, 1.0, 0.6) Å and Zr by (0.3, 1.0, -0.5) Å", "barrier_eV": {"r²SCAN": 2.84, "HSE06": 2.88, "PBEsol": 2.38}, "migration_dipole_eV": {"r²SCAN": [-14.9, 3.8, 9.3, -8.5, 10.1, 1.2], "HSE06": [-14.8, 3.7, 9.0, -8.8, 10.6, 1.0], "PBEsol": [-14.6, 3.5, 8.5, -8.2, 9.5, 2.2]}, "migration_volume_Å3": {"r²SCAN": -0.7, "HSE06": -0.8, "PBEsol": -1.0}, "slopes_of_the_barrier": {"meV_per_%_of_biaxial_strain": {"(0 0 1)": {"r²SCAN": 153, "HSE06": 154, "PBEsol": 155}, "(0 1 0)": {"r²SCAN": 73, "HSE06": 76, "PBEsol": 78}, "(1 0 0)": {"r²SCAN": -199, "HSE06": -197, "PBEsol": -195}}, "meV_per_%_of_strain_under_uniaxial_stress": {"[1 1 0]": {"r²SCAN": 63, "HSE06": 65, "PBEsol": 54}, "[1 -1 0]": {"r²SCAN": 87, "HSE06": 86, "PBEsol": 98}, "[1 0 -1]": {"r²SCAN": 139, "HSE06": 145, "PBEsol": 135}, "[0 1 1]": {"r²SCAN": -11, "HSE06": -8, "PBEsol": -12}, "[0 1 -1]": {"r²SCAN": -184, "HSE06": -186, "PBEsol": -179}, "[1 0 1]": {"r²SCAN": -67, "HSE06": -71, "PBEsol": -58}}}, "classical_rates_with_an_assumed_prefactor_of_1e13_per_s": {"at_400_°C": {"log10_of_hops_per_s": {"r²SCAN": -8.3, "HSE06": -8.5, "PBEsol": -4.8}, "factor_at_1_GPa_of_pressure": {"r²SCAN": 1.1, "HSE06": 1.1, "PBEsol": 1.1}, "range_of_the_methods_in_decades": 3.7}}}, "agreement_of_the_methods": "Each of the defect's volumes and slopes has 3 methods. Of the 14 that aren't close to zero, they agree on every sign, and their range is a median 17% of the largest size.", "series_in_r²SCAN": {"hydrostatic_pressure": {"volume_change_%": [-1.5, 0.0, 1.5], "pressure_GPa": [2.18, 0.0, -2.04], "lowest_form": {"mean_distance_from_Zr_to_its_3_nearest_As_Å": [2.465, 2.475, 2.484], "mean_distance_from_an_empty_site_of_B_to_its_neighbours_Å": [2.176, 2.192, 2.207]}, "saddle": {"mean_distance_from_Zr_to_its_2_nearest_B_Å": [2.378, 2.39, 2.404], "mean_distance_from_an_empty_site_of_B_to_its_neighbours_less_any_that_has_left_its_site_Å": [2.129, 2.144, 2.16]}, "barrier_eV": [2.832, 2.841, 2.85]}, "biaxial_strain_on_(0 0 1)_unless_another_is_named": {"strain_%": [-2.0, -1.0, 0.0, 1.0, 2.0], "stress_GPa": [-7.02, -3.38, 0.0, 3.12, 6.01], "volume_change_per_unit_strain": 1.54, "lowest_form": {"plane": ["(0 0 1)", "(0 0 1)", null, "(0 1 0)", "(0 1 0)"], "mean_distance_from_Zr_to_its_3_nearest_As_Å": [2.454, 2.464, 2.475, 2.484, 2.493], "mean_distance_from_an_empty_site_of_B_to_its_neighbours_Å": [2.168, 2.18, 2.192, 2.21, 2.229]}, "saddle": {"plane": ["(0 0 1)", "(0 0 1)", null, "(1 0 0)", null], "mean_distance_from_Zr_to_its_2_nearest_B_Å": [2.398, 2.396, 2.39, 2.432, null], "mean_distance_from_an_empty_site_of_B_to_its_neighbours_less_any_that_has_left_its_site_Å": [2.121, 2.133, 2.144, 2.165, null]}, "barrier_eV": [2.542, 2.699, 2.841, 2.656, null]}, "uniaxial_stress_along_[1 1 0]_unless_another_is_named": {"strain_%": [-1.0, 0.0, 1.0], "stress_GPa": [-3.29, 0.0, 3.1], "volume_change_per_unit_strain": 0.76, "lowest_form": {"direction": ["[1 1 0]", null, "[1 -1 0]"], "mean_distance_from_Zr_to_its_3_nearest_As_Å": [2.469, 2.475, 2.48], "mean_distance_from_an_empty_site_of_B_to_its_neighbours_Å": [2.187, 2.192, 2.2]}, "saddle": {"direction": ["[1 0 -1]", null, "[0 1 -1]"], "mean_distance_from_Zr_to_its_2_nearest_B_Å": [2.391, 2.39, 2.407], "mean_distance_from_an_empty_site_of_B_to_its_neighbours_less_any_that_has_left_its_site_Å": [2.136, 2.144, 2.161]}, "barrier_eV": [2.806, 2.841, 2.741]}}, "run_times": ["r²SCAN relaxation and search for lower states of the perfect supercell, in the DFT code (256 atoms): 276 s on 16 vCPUs (AMD EPYC).", "r²SCAN relaxation and search for lower states, in the DFT code (255 atoms): 644 s on 16 vCPUs (AMD EPYC 9755).", "r²SCAN relaxations and searches for lower states under strain of the perfect supercell, in the DFT code, 8 runs (256 atoms): 374 to 2,230 s each on 16 vCPUs (AMD EPYC, Intel Xeon).", "r²SCAN relaxations and searches for lower states under strain, in the DFT code (255 atoms): 5,198 s on 16 vCPUs (AMD EPYC 9755).", "r²SCAN saddle search and search for lower states, in the DFT code (255 atoms): 2,284 s on 16 vCPUs (AMD EPYC 9755).", "r²SCAN saddle searches and searches for lower states under strain, in the DFT code (255 atoms): 7,920 s on 16 vCPUs (AMD EPYC 9755).", "HSE06 relaxation and search for lower states of the perfect supercell, in the DFT code (256 atoms): 41 s on one H200.", "HSE06 relaxation and search for lower states, in the DFT code (255 atoms): 59 s on one H100.", "HSE06 saddle search and search for lower states, in the DFT code (255 atoms): 77 s on one H100.", "PBEsol relaxation and search for lower states of the perfect supercell, in the DFT code (256 atoms): 328 s on 16 vCPUs (AMD EPYC 9755).", "PBEsol relaxation and search for lower states, in the DFT code (255 atoms): 256 s on 16 vCPUs (AMD EPYC 9755).", "PBEsol saddle search and search for lower states, in the DFT code (255 atoms): 396 s on 16 vCPUs (AMD EPYC 9755)."]}